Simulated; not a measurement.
{"material": "amorphous Sc₀.₉Si₀.₁O₁.₅₅ on 3C-SiC", "family": "amorphous insulators on silicon, germanium and other cubic channels", "design": {"channel": "3C-SiC", "host": "Sc", "guest": "Si", "share": 0.1, "nitrogen": 0}, "what": "one cell of amorphous Sc₀.₉Si₀.₁O₁.₅₅", "formula": "Sc38O65Si4", "method": "Quenched from the melt with the learned potential PET-MAD, which also gave the vibrations, and relaxed with its cell in r²SCAN (our DFT code). The gap with vibrations is from one snapshot, so its difference from the gap at rest is noisy. A gap is at Γ. It passes over one filled level for every 20 anions, and up to as many empty ones that are spread over fewer than ten atoms. The number of empty levels that are passed over is 1 in r²SCAN, 0 in HSE06, and in dielectric-dependent PBE0 0 at rest and 0 in the snapshot. So those four gaps may not all end on the same level. With no empty level passed over in each, and the same filled ones, the gaps would be 4.29, 5.48, 6.21 and 5.81 eV. Our DFT code is version 0.2.0, and VASP is version 6.6.1, in our patched build r10. PET-MAD gives forces in two ways, as the gradient of its energy and by a quicker direct prediction, which needn't agree with it. This cell was quenched with the gradient, and the glasses in the method's own check against measurements with the direct forces. The optical permittivity is from r²SCAN in VASP.", "check_against_measurements": {"summary": "This method failed its check, against internal photoemission from one group on 12 channels and photoemission from seven groups on silicon. Between channels, a change in the insulator's conduction edge over the channel's valence edge was 0.68 eV off (root mean square), where 0.5 was allowed and predicting no change gives 0.70. A change of insulator was 0.69 eV off for electrons, against 0.64, and 0.87 for holes, against 0.92. Without silica, both were about twice as far off as predicting no change. Against internal photoemission, the conduction edges of insulators other than silica lay 0.5 eV too low on silicon, on average, and 0.5 eV too high on germanium. Barriers for holes were 0.7 eV too high on average, and Al₂O₃'s and HfO₂'s on silicon 0.9 to 2.3 eV too high. Nine of the alloy channels weren't compared, SiGe among them. The channel's gap, which the barrier for electrons subtracts, is unchecked, as are the density, the permittivity and the bonds.", "properties": {}}, "caveats": ["By our own rule, a cell is partly crystallised if its cations' strongest Bragg peak is over half a perfect crystal's. Glassy ones have 0.15 to 0.4 of it, and some lie between.", "The hybrid's gaps of these glasses can miss those of real films by about 2 eV either way. Silica's is 9.9 eV against a measured 8.9 (Afanas'ev and Stesmans, 2000)."], "quench_ps": 14.1, "partly_crystallised": false, "density_g_cm3": 3.583, "optical_permittivity_zz": 4.042, "gap_ev": {"r2scan": 4.407, "hse06": 5.478, "dielectric_dependent_pbe0": 6.213, "dielectric_dependent_pbe0_with_vibrations": 5.814}, "cations": {"Sc": {"anions_around": 5.921, "median_bond_angstrom": 2.12}, "Si": {"anions_around": 4.0, "median_bond_angstrom": 1.623}}, "largest_force_left_ev_angstrom": 0.072, "structure_from_learned_potential": {"lattice_angstrom": [[10.989, 0.0, 0.0], [0.0, 10.989, 0.0], [0.0, 0.0, 10.989]], "sites_fractional": [["O", 0.3687, 0.1233, 0.0765], ["Sc", 0.0478, 0.3597, 0.6336], ["O", 0.9491, 0.7272, 0.8663], ["O", 0.3739, 0.3469, 0.1547], ["Sc", 0.7254, 0.6843, 0.2528], ["Sc", 0.6216, 0.8578, 0.0609], ["Sc", 0.6387, 0.1626, 0.9063], ["Sc", 0.4818, 0.6424, 0.4708], ["Sc", 0.5614, 0.7843, 0.7245], ["Sc", 0.3724, 0.4637, 0.9716], ["O", 0.1449, 0.0331, 0.0876], ["O", 0.7162, 0.6798, 0.0572], ["O", 0.4466, 0.926, 0.7244], ["O", 0.924, 0.3216, 0.5012], ["O", 0.1764, 0.4973, 0.6081], ["O", 0.3409, 0.5848, 0.1366], ["O", 0.1725, 0.9759, 0.625], ["Sc", 0.8731, 0.5904, 0.7645], ["O", 0.2649, 0.3278, 0.9208], ["O", 0.8954, 0.6406, 0.201], ["O", 0.1772, 0.2275, 0.6704], ["O", 0.6524, 0.072, 0.5173], ["O", 0.1734, 0.2913, 0.4149], ["Sc", 0.8131, 0.9186, 0.8072], ["O", 0.2158, 0.8066, 0.1957], ["O", 0.4708, 0.1561, 0.8177], ["O", 0.4313, 0.8476, 0.0709], ["O", 0.631, 0.396, 0.2959], ["O", 0.7451, 0.7743, 0.7246], ["O", 0.6972, 0.8599, 0.232], ["O", 0.7021, 0.0561, 0.7531], ["O", 0.4206, 0.24, 0.5879], ["Sc", 0.9788, 0.4788, 0.1489], ["Sc", 0.4084, 0.9918, 0.9385], ["Sc", 0.7445, 0.3211, 0.1444], ["Si", 0.4016, 0.0463, 0.3532], ["O", 0.2135, 0.8449, 0.917], ["O", 0.9373, 0.208, 0.7177], ["O", 0.7956, 0.1829, 0.0129], ["Sc", 0.1861, 0.2247, 0.0425], ["O", 0.5361, 0.663, 0.2835], ["Sc", 0.516, 0.0821, 0.643], ["Si", 0.4497, 0.2182, 0.1527], ["O", 0.0772, 0.6294, 0.0752], ["O", 0.3905, 0.0268, 0.5023], ["O", 0.9676, 0.1147, 0.2198], ["O", 0.7175, 0.2923, 0.7879], ["Sc", 0.3095, 0.571, 0.7173], ["Sc", 0.073, 0.0975, 0.7571], ["O", 0.0459, 0.0803, 0.4369], ["Sc", 0.3888, 0.7847, 0.2432], ["Sc", 0.7868, 0.7145, 0.5466], ["Sc", 0.3217, 0.8551, 0.5919], ["O", 0.4623, 0.1771, 0.3024], ["O", 0.7767, 0.5298, 0.6209], ["Sc", 0.4897, 0.4987, 0.2159], ["Sc", 0.5075, 0.3414, 0.4583], ["O", 0.0811, 0.8154, 0.4052], ["Sc", 0.0685, 0.8093, 0.759], ["O", 0.8028, 0.9067, 0.9904], ["O", 0.4296, 0.6901, 0.6509], ["Sc", 0.9909, 0.9264, 0.5145], ["Sc", 0.23, 0.4239, 0.3026], ["O", 0.2033, 0.7319, 0.6643], ["O", 0.5581, 0.7236, 0.8999], ["O", 0.7071, 0.5436, 0.8473], ["Sc", 0.2152, 0.1323, 0.5085], ["Sc", 0.099, 0.9774, 0.2613], ["O", 0.7712, 0.6049, 0.4041], ["O", 0.2323, 0.0723, 0.8766], ["Sc", 0.6329, 0.4381, 0.6995], ["O", 0.0186, 0.9652, 0.898], ["O", 0.951, 0.9488, 0.6909], ["O", 0.2798, 0.5949, 0.8905], ["Sc", 0.9251, 0.0544, 0.0571], ["Sc", 0.7814, 0.4267, 0.4368], ["Sc", 0.6602, 0.9251, 0.4091], ["Sc", 0.0643, 0.7154, 0.2499], ["Sc", 0.1217, 0.6496, 0.5148], ["Sc", 0.2396, 0.6999, 0.035], ["O", 0.4361, 0.4356, 0.7873], ["O", 0.3941, 0.469, 0.3723], ["O", 0.6055, 0.7828, 0.5184], ["Si", 0.6323, 0.608, 0.9558], ["Sc", 0.3446, 0.2728, 0.7613], ["O", 0.112, 0.3447, 0.1756], ["O", 0.4843, 0.9368, 0.307], ["Sc", 0.0055, 0.2483, 0.3412], ["O", 0.5794, 0.2409, 0.0874], ["O", 0.9832, 0.8702, 0.1576], ["O", 0.8277, 0.8727, 0.4586], ["O", 0.1106, 0.5594, 0.3443], ["Sc", 0.9045, 0.7525, 0.0438], ["O", 0.9716, 0.4417, 0.7814], ["O", 0.0294, 0.1992, 0.9483], ["O", 0.5545, 0.5061, 0.0304], ["O", 0.8737, 0.3676, 0.2713], ["Sc", 0.8927, 0.3058, 0.8848], ["O", 0.5817, 0.0018, 0.9656], ["O", 0.8536, 0.4197, 0.034], ["Sc", 0.7745, 0.1876, 0.6321], ["Si", 0.1546, 0.9729, 0.9555], ["O", 0.5285, 0.4914, 0.5587], ["O", 0.3354, 0.7501, 0.4345], ["O", 0.2587, 0.0536, 0.323], ["O", 0.971, 0.6998, 0.6162], ["O", 0.6743, 0.3158, 0.5468]]}, "structure_after_r2scan": {"lattice_angstrom": [[11.176, -0.059, 0.257], [-0.059, 10.926, 0.02], [0.257, 0.02, 10.862]], "sites_fractional": [["O", 0.3725, 0.1225, 0.0748], ["Sc", 0.0572, 0.3549, 0.6178], ["O", 0.953, 0.7061, 0.8666], ["O", 0.3768, 0.3474, 0.1546], ["Sc", 0.7193, 0.6771, 0.2477], ["Sc", 0.6326, 0.8595, 0.0593], ["Sc", 0.6429, 0.1681, 0.9007], ["Sc", 0.4745, 0.6439, 0.4746], ["Sc", 0.5512, 0.7792, 0.7271], ["Sc", 0.3783, 0.4648, 0.9699], ["O", 0.1481, 0.0371, 0.0876], ["O", 0.715, 0.6816, 0.0495], ["O", 0.4476, 0.9277, 0.7256], ["O", 0.9142, 0.3171, 0.5016], ["O", 0.1769, 0.5024, 0.5982], ["O", 0.3483, 0.5944, 0.1376], ["O", 0.1577, 0.9687, 0.6291], ["Sc", 0.8747, 0.5828, 0.7585], ["O", 0.2634, 0.333, 0.926], ["O", 0.8917, 0.6356, 0.1929], ["O", 0.1802, 0.2243, 0.6712], ["O", 0.6342, 0.0768, 0.4923], ["O", 0.1554, 0.293, 0.4285], ["Sc", 0.7799, 0.9328, 0.804], ["O", 0.2163, 0.8053, 0.1981], ["O", 0.4776, 0.1579, 0.8269], ["O", 0.4565, 0.8646, 0.0872], ["O", 0.6319, 0.4021, 0.2912], ["O", 0.7334, 0.7782, 0.7276], ["O", 0.7013, 0.8558, 0.23], ["O", 0.696, 0.0744, 0.7276], ["O", 0.4335, 0.2476, 0.5989], ["Sc", 0.9795, 0.4758, 0.1439], ["Sc", 0.4242, 0.9912, 0.9349], ["Sc", 0.7454, 0.3176, 0.1432], ["Si", 0.3975, 0.0455, 0.3617], ["O", 0.2708, 0.8638, 0.9395], ["O", 0.9438, 0.2069, 0.7149], ["O", 0.798, 0.1772, 0.0058], ["Sc", 0.1852, 0.2239, 0.0451], ["O", 0.5312, 0.6639, 0.2869], ["Sc", 0.5217, 0.0878, 0.6383], ["Si", 0.449, 0.217, 0.1526], ["O", 0.0821, 0.6278, 0.077], ["O", 0.3758, 0.0355, 0.5131], ["O", 0.9642, 0.1121, 0.2182], ["O", 0.7273, 0.3001, 0.7873], ["Sc", 0.2967, 0.5687, 0.7203], ["Sc", 0.0714, 0.0962, 0.7667], ["O", 0.0386, 0.0758, 0.4369], ["Sc", 0.387, 0.7846, 0.2427], ["Sc", 0.7793, 0.7165, 0.5481], ["Sc", 0.316, 0.8579, 0.6071], ["O", 0.456, 0.1765, 0.3038], ["O", 0.7784, 0.5298, 0.6152], ["Sc", 0.4863, 0.4985, 0.2173], ["Sc", 0.5112, 0.3426, 0.4586], ["O", 0.0735, 0.8217, 0.4], ["Sc", 0.0493, 0.8108, 0.753], ["O", 0.8184, 0.9089, 0.9847], ["O", 0.4187, 0.6888, 0.6557], ["Sc", 0.9768, 0.9219, 0.522], ["Sc", 0.2245, 0.4235, 0.314], ["O", 0.1963, 0.7321, 0.6795], ["O", 0.5463, 0.7113, 0.9024], ["O", 0.707, 0.5426, 0.8431], ["Sc", 0.1998, 0.1221, 0.5083], ["Sc", 0.0989, 0.9735, 0.2637], ["O", 0.7707, 0.6114, 0.4004], ["O", 0.2433, 0.0845, 0.8719], ["Sc", 0.629, 0.4383, 0.6992], ["O", 0.0533, 0.9426, 0.8995], ["O", 0.9353, 0.9569, 0.7069], ["O", 0.2778, 0.5901, 0.8958], ["Sc", 0.9343, 0.0481, 0.0537], ["Sc", 0.7801, 0.4323, 0.4358], ["Sc", 0.6551, 0.9224, 0.405], ["Sc", 0.0554, 0.7149, 0.2485], ["Sc", 0.1369, 0.6634, 0.5079], ["Sc", 0.2425, 0.6998, 0.0371], ["O", 0.4368, 0.4342, 0.787], ["O", 0.3893, 0.4627, 0.3779], ["O", 0.5998, 0.7786, 0.5227], ["Si", 0.6311, 0.6054, 0.9543], ["Sc", 0.3435, 0.2623, 0.7694], ["O", 0.1122, 0.3424, 0.1834], ["O", 0.4776, 0.9306, 0.3248], ["Sc", 0.9985, 0.2452, 0.3383], ["O", 0.5823, 0.2336, 0.0888], ["O", 0.9867, 0.8685, 0.1556], ["O", 0.8185, 0.8802, 0.4657], ["O", 0.1099, 0.5629, 0.3467], ["Sc", 0.908, 0.7526, 0.0386], ["O", 0.9754, 0.4389, 0.7693], ["O", 0.0315, 0.1908, 0.9434], ["O", 0.5585, 0.4987, 0.0327], ["O", 0.8711, 0.3648, 0.2688], ["Sc", 0.8973, 0.3027, 0.8798], ["O", 0.6061, 0.984, 0.9286], ["O", 0.8586, 0.4163, 0.0305], ["Sc", 0.7874, 0.2046, 0.6254], ["Si", 0.1806, 0.9752, 0.956], ["O", 0.5392, 0.4982, 0.5522], ["O", 0.3164, 0.744, 0.4485], ["O", 0.2578, 0.049, 0.3274], ["O", 0.9672, 0.7168, 0.6088], ["O", 0.6735, 0.3182, 0.546]]}, "run_times": ["r²SCAN and HSE06 on the channel's crystal in our DFT code (8 atoms): 9 s on 16 vCPUs (AMD EPYC).", "melt and quench of the insulator on the channel with PET-MAD, 10 runs (234 atoms): 559 to 1,504 s each on 16 vCPUs (AMD EPYC, Intel Xeon).", "r²SCAN relaxation of the stack in our DFT code, 10 runs (234 atoms): 95 to 248 s each on 16 vCPUs (AMD EPYC, Intel Xeon).", "melt, quench and vibrations of the glass with PET-MAD, on its energy's gradient, 6 runs (107 atoms): 3,267 to 3,553 s each on 4 vCPUs (AMD EPYC).", "r²SCAN relaxation of the glass in our DFT code, 6 runs (107 atoms): 120 to 359 s each on 16 vCPUs (AMD EPYC, Intel Xeon).", "levels of the glass in our DFT code, once with HSE06 and twice with dielectric-dependent PBE0, 6 runs (107 atoms): 250 to 1,252 s each on 16 vCPUs (AMD EPYC, Intel Xeon)."]}